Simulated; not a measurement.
{"formula": "BaTiO3", "space_group": "Pm-3m", "property": "the elastic constants, and the bulk, shear and Young's moduli", "method": {"name": "small strains, starting from the crystal as relaxed in optB86b-vdW", "program": "VASP 6.6.1", "run_in": "optB86b-vdW", "as_run": ["VASP strained the relaxed crystal, in optB86b-vdW."], "in_general": "The cell is strained slightly along each independent direction, its atoms are relaxed, and the elastic constants are read from the stresses, in the ground state's own method and magnetic order. The moduli are Hill's means for a dense polycrystal at 0 K. They say how a perfect crystal gives at first, and nothing of when it yields or breaks. Our DFT code, VASP or ABINIT gives the forces and stresses, and our own scripts fit the constants to them. Outside our DFT code they also relax the atoms, and they correct VASP's stress for its cutoff."}, "notes": ["VASP strained the relaxed crystal, in optB86b-vdW."], "structure": {"cell": {"a": 3.993}, "sites": [["Ba", "1a", 0, 0, 0], ["Ti", "1b", 0.5, 0.5, 0.5], ["O", "3c", 0, 0.5, 0.5]], "relaxed_in": "optB86b-vdW", "starting_structure": "a calculated one from the Materials Project"}, "values": {"bulk_modulus_in_GPa": 174, "shear_modulus_in_GPa": 115, "Young's_modulus_in_GPa": 282}, "notes_on_the_results": {"notes": ["Elastic constants in GPa (atoms relaxed under strains of about 1%): C₁₁ = 308, C₁₂ = 108, C₄₄ = 126.", "A polycrystal, by Hill's mean: bulk modulus 174 GPa, shear modulus 115 GPa, Young's modulus 282 GPa, Poisson's ratio 0.23."]}, "run_times": {"this_calculation": ["The learned potential PET-OMat, finite-difference Hessian to precondition DFT's relaxation, 2 runs (5 atoms): 1 s each on 4 vCPUs (AMD EPYC).", "VASP, optB86b-vdW relaxation in a fixed cell for the elastic constants, 2 runs (5 atoms, 250 k-points, 1 step): 30 to 33 s each on 16 vCPUs (Intel Xeon).", "Together these used 17 vCPU-minutes."]}}